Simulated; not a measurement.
{"formula": "Zr2Ni", "space_group": "I4/mcm", "property": "shifts of the vibrations at Γ with pressure", "method": {"name": "harmonic modes at Γ, from force constants by perturbation theory in r²SCAN, in cells with 2% less and more volume, with the shape and atoms relaxed", "program": "The DFT code, with our own scripts for the modes and their slopes", "known_error": "In our only test on a metal, Sb, the slope was nearly twice the measured one, while in 14 insulators without moments, half of 62 measured slopes, all under 10 cm⁻¹ per GPa, were met within 0.4."}, "notes": ["A Grüneisen parameter is −d ln ν/d ln V, and a slope is that times the frequency over the bulk modulus, both at zero pressure and 0 K.", "In our tests, two codes' Grüneisen parameters differed by up to 0.15 for lines above 170 cm⁻¹, and mostly by up to 0.4 for those from 90 to 150, and none under 90 was compared. For a line near 90 cm⁻¹ that pressure softens fast, they were −5.9 and −4.4.", "In our tests on 20 non-magnetic metals in r²SCAN, 1.5 times the k-points along each axis changed the highest line's Grüneisen parameter by 3% or less in 18, and by 10 and 14% in the other two.", "The k-points can move a metal's low modes far: in our tests a denser mesh raised one by half in one metal, and made a large imaginary one real in another."], "caution": "Some of these results are doubtful; see the notes after them.", "structure": {"cell": {"a": 6.473, "c": 5.246}, "sites": [["Zr", "8h", 0.1644, 0.6644, 0], ["Ni", "4a", 0, 0, 0.25]], "relaxed_in": "r²SCAN", "starting_structure": "a measured one from the Crystallography Open Database"}, "values": {"highest_mode_slope_cm-1_per_GPa": 5.3, "highest_mode_gruneisen_parameter": 3.13, "least_gruneisen_parameter_of_modes_from_50_cm-1": 0.4, "modes": [{"frequency_cm-1": 123, "symmetry": "Eu", "allowed_in": "infrared", "gruneisen_parameter": 1.4, "slope_cm-1_per_GPa": 1.5, "kinetic_energy_and_motion": "Zr 72%, Ni 28%"}, {"frequency_cm-1": 132, "symmetry": "B1g", "allowed_in": "Raman", "gruneisen_parameter": 2.3, "slope_cm-1_per_GPa": 2.6, "kinetic_energy_and_motion": "Zr 100%"}, {"frequency_cm-1": 134, "symmetry": "A2g", "allowed_in": "neither Raman nor infrared", "gruneisen_parameter": 1.5, "slope_cm-1_per_GPa": 1.7, "kinetic_energy_and_motion": "Zr 83%, Ni 17%"}, {"frequency_cm-1": 149, "symmetry": "A2u", "allowed_in": "infrared", "gruneisen_parameter": 1.2, "slope_cm-1_per_GPa": 1.5, "kinetic_energy_and_motion": "Ni 76%, Zr 24%"}, {"frequency_cm-1": 149, "symmetry": "Eg", "allowed_in": "Raman", "gruneisen_parameter": 0.4, "slope_cm-1_per_GPa": 0.5, "kinetic_energy_and_motion": "Zr 56%, Ni 44%"}, {"frequency_cm-1": 150, "symmetry": "B1u", "allowed_in": "neither Raman nor infrared", "gruneisen_parameter": 1.9, "slope_cm-1_per_GPa": 2.3, "kinetic_energy_and_motion": "Zr 100%"}, {"frequency_cm-1": 161, "symmetry": "B2g", "allowed_in": "Raman", "gruneisen_parameter": 1.1, "slope_cm-1_per_GPa": 1.4, "kinetic_energy_and_motion": "Zr 100%"}, {"frequency_cm-1": 172, "symmetry": "A1g", "allowed_in": "Raman", "gruneisen_parameter": 1.37, "slope_cm-1_per_GPa": 1.9, "kinetic_energy_and_motion": "Zr 100%"}, {"frequency_cm-1": 193, "symmetry": "Eg", "allowed_in": "Raman", "gruneisen_parameter": 1.96, "slope_cm-1_per_GPa": 3.1, "kinetic_energy_and_motion": "Ni 56%, Zr 44%"}, {"frequency_cm-1": 194, "symmetry": "Eu", "allowed_in": "infrared", "gruneisen_parameter": 2.43, "slope_cm-1_per_GPa": 3.9, "kinetic_energy_and_motion": "Zr 53%, Ni 47%"}, {"frequency_cm-1": 207, "symmetry": "A2g", "allowed_in": "neither Raman nor infrared", "gruneisen_parameter": 3.13, "slope_cm-1_per_GPa": 5.3, "kinetic_energy_and_motion": "Ni 83%, Zr 17%"}], "bulk_modulus_GPa": 121, "percent_change_of_axes_for_1_percent_of_volume": {"a": 0.26, "c": 0.48}}, "measured": ["Measured: bulk modulus 119 GPa (CuAl2 type (C16), extrapolated to 0 K).", "Measured: bulk modulus 119 GPa (CuAl2 (C16) type, extrapolated to 0 K)."], "ground_state": {"method": "r²SCAN", "program": "dft", "energy_above_hull_meV_per_atom": 0, "magnetic_order": "none"}, "notes_on_the_results": {"notes": ["If it's really a metal, free electrons largely hide the infrared lines.", "A separate calculation of its harmonic spectrum, by frozen waves, found no imaginary mode at its own wavevectors."]}, "run_times": {"this_property": ["r²SCAN relaxation in a fixed cell, 5 runs (6 atoms, 768 k-points): from 5 s to 7 s (both of those: 3 steps) on 16 vCPUs (AMD EPYC), summing to 29 s.", "r²SCAN DFPT Γ-point phonons with their ground state, 3 runs (6 atoms, 768 k-points): 3.2 to 3.8 min each on 16 vCPUs (AMD EPYC), summing to 10 min.", "Together these used 2.9 vCPU-hours."]}}